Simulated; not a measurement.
{"conductor": "Ru (hcp)", "boundary": "(10-13)[1-210] symmetric tilt boundary", "disorientation_deg": 62, "guest": "Sn", "series": ["The resistance that guests add to the (10-13)[1-210] symmetric tilt boundary of Ru (hcp)", "The resistance that Sn adds to conductors' grain boundaries"], "method": "Landauer transmission at zero bias between two semi-infinite perfect crystals, from plane-wave PAW DFT in our DFT code, in r²SCAN, PBEsol and LAK (the meta-GGA of Lebeda, Aschebrock and Kümmel), all on one structure. The junction's potential comes from a slab of 78 atoms, with about 15 Å or more of each crystal, k-points that span 38 Å or more, a Gaussian smearing of 0.1 eV and no search for lower electronic states. Each crystal's potential comes from a bulk run of its own. The plane waves fade out smoothly around 450 eV in r²SCAN, 360 eV in PBEsol and 570 eV in LAK. The conductance per area, G, is averaged over the electrons' energies at 300 K, with the atoms at rest, and is summed over 1,097 inequivalent k-points in r²SCAN, which the program refined. With G₁ and G₂ the perfect crystals' ballistic conductances, the specific resistance is 1/G − (1/G₁ + 1/G₂)/2, a formula that takes the arriving electrons' directions to be randomised. 1 fΩ m² is 10⁻¹⁵ Ω m². Those sizes and methods are of the cell with 4.5 guests per nm². The clean boundary has the same cutoffs, in its own repeat.", "structure_found_by": "The clean boundary is flat, ordered and at 0 K. 1,768 trials on interatomic potentials, ranked by the learned potential PET-MAD, proposed its forms. r²SCAN relaxed the best in a periodic bicrystal, whose boundaries are about 13 Å apart, and this is the lowest that ended soundly, or the simplest that ties with it. It was then set between two perfect crystals at r²SCAN's lattice, which were held at the offset of that bicrystal's grains, and r²SCAN relaxed the 18 Å between them again, in a slab with about 7 Å or more of each. At 1.5 guests per nm², a learned potential proposed the guest's sites, r²SCAN relaxed 6 of them, and the lowest sound one was taken. Each denser cell starts from that site in a smaller repeat, with no new search, so it needn't be the lowest form at its coverage, and whether it would form wasn't calculated. Every cell was relaxed as a bicrystal with guests at one of its two boundaries, whose grains could part and slide, and then between perfect crystals as the clean one was. The guests are an ordered array, and not a random one. The dilute guest had no moment over 0.1 μB, so no cell has spin.", "tests": "On 15 ordered grain boundaries in 11 conductors, 25 Å of each crystal in the slab changed the resistance by at most 0.5%. Relaxing a region about 10 Å thicker around each of those boundaries changed its resistance by at most 2%. As a second code, SIESTA with TBtrans repeated 200 of our smaller ordered boundaries in PBEsol, on the same structures and by the same formula. Of those, 95 had a guest, and 183 were drawn at random. It gave no result on 2 more. Our DFT code's whole resistance differed from SIESTA's by a median 1.3%, and by at most 20%. In seven null tests, in which the guest was the host's own atom in a shaken supercell, the resistance came within 1.5% of the clean boundary's, and our margin for a real change is twice that. Without the refined run, what the guests add in the main method moved by a median 0.2% of the clean boundary's resistance, and by at most 3%, in 51 cells of 19 cases. A null test at copper's coherent twin was then 3.6% off, so without that run the margin is 7% at a boundary that reflects under a tenth.", "lab_check": "We found no usable measurement of what a known amount of an impurity adds to a boundary's resistance. On elemental metals' clean boundaries this method missed its lab check, as in earlier studies, since real polycrystals resisted up to several times as much.", "the_dilute_site": {"about": "In r²SCAN, PBEsol and RPBE, on r²SCAN's structures, scaled to each method's lattice, at a fixed length and at 0 K. A negative energy favours the boundary over the guest's lowest site in the bulk. In 20 tests, twice the area moved such an energy by about 0.04 eV on average (3 to 6% of the mean size), and by 0.2 eV at most. The lab check above isn't of these energies.", "sort": "in place of Ru", "distance_from_the_boundary's_plane_A": 0.0, "segregation_energy_eV": {"r²SCAN": -0.82, "PBEsol": -0.85, "RPBE": -0.78}}, "by_coverage": [{"guests_per_nm2": 1.5, "guests'_spacing_along_their_rows_and_between_those_A": [8.1, 8.2], "doubts": ["Some of these results are doubtful; see the notes after them."], "results": {"r²SCAN": {"specific_resistance_fOhm_m2": 0.439, "conductance_per_fOhm_m2": 0.9938, "perfect_crystal's_ballistic_conductance_per_fOhm_m2": 1.76, "percent_of_channels_reflected": 43.6, "program's_estimate_of_the_k_sum's_error_in_the_conductance_percent": 0.8}, "PBEsol": {"specific_resistance_fOhm_m2": 0.442, "conductance_per_fOhm_m2": 0.9877, "perfect_crystal's_ballistic_conductance_per_fOhm_m2": 1.75, "percent_of_channels_reflected": 43.6, "program's_estimate_of_the_k_sum's_error_in_the_conductance_percent": 0.8}, "LAK": {"specific_resistance_fOhm_m2": 0.44, "conductance_per_fOhm_m2": 0.9954, "perfect_crystal's_ballistic_conductance_per_fOhm_m2": 1.77, "percent_of_channels_reflected": 43.8, "program's_estimate_of_the_k_sum's_error_in_the_conductance_percent": 0.9}}, "clean_boundary's_specific_resistance_fOhm_m2": {"r²SCAN": 0.319, "PBEsol": 0.32, "LAK": 0.319}, "added_resistance_fOhm_m2": {"r²SCAN": 0.121, "PBEsol": 0.122, "LAK": 0.121}, "added_as_percent_of_the_clean": {"r²SCAN": 38, "PBEsol": 38, "LAK": 38}, "agreement": "All 3 methods with a value have it raise the resistance, by 38%.", "in_r²SCAN": {"guest's_neighbours_within_1.25_times_its_shortest_bonds_A": {"Ru": [2.78, 2.78, 2.79, 2.79, 2.81, 2.81, 2.81, 2.81, 2.82, 2.83, 2.83, 2.83]}, "widening_over_the_clean_boundary_A": 0.06, "grains'_slide_from_the_start_A": 0.0, "largest_change_in_a_distance_under_3.5_A_from_the_start_A": 0.01, "guest's_Bader_charge_e": 0.58}, "notes_on_the_results": {"doubts": ["In r²SCAN and PBEsol and LAK this cell or the clean one lacks the second, refined self-consistent run, so their difference is less sure.", "In the transmission's longer slab r²SCAN leaves a force of 0.15 eV/Å on a relaxed atom."]}}, {"guests_per_nm2": 2.25, "guests'_spacing_along_their_rows_and_between_those_A": [5.4, 8.2], "doubts": ["Some of these results are doubtful; see the notes after them."], "results": {"r²SCAN": {"specific_resistance_fOhm_m2": 0.523, "conductance_per_fOhm_m2": 0.9159, "perfect_crystal's_ballistic_conductance_per_fOhm_m2": 1.76, "percent_of_channels_reflected": 47.9, "program's_estimate_of_the_k_sum's_error_in_the_conductance_percent": 0.9}, "PBEsol": {"specific_resistance_fOhm_m2": 0.526, "conductance_per_fOhm_m2": 0.9107, "perfect_crystal's_ballistic_conductance_per_fOhm_m2": 1.75, "percent_of_channels_reflected": 47.9, "program's_estimate_of_the_k_sum's_error_in_the_conductance_percent": 0.9}, "LAK": {"specific_resistance_fOhm_m2": 0.524, "conductance_per_fOhm_m2": 0.9168, "perfect_crystal's_ballistic_conductance_per_fOhm_m2": 1.77, "percent_of_channels_reflected": 48.1, "program's_estimate_of_the_k_sum's_error_in_the_conductance_percent": 0.9}}, "clean_boundary's_specific_resistance_fOhm_m2": {"r²SCAN": 0.319, "PBEsol": 0.32, "LAK": 0.319}, "added_resistance_fOhm_m2": {"r²SCAN": 0.205, "PBEsol": 0.206, "LAK": 0.206}, "added_as_percent_of_the_clean": {"r²SCAN": 64, "PBEsol": 64, "LAK": 65}, "agreement": "All 3 methods with a value have it raise the resistance, by 64% to 65%.", "in_r²SCAN": {"guest's_neighbours_within_1.25_times_its_shortest_bonds_A": {"Ru": [2.7, 2.71, 2.78, 2.78, 2.82, 2.82, 2.82, 2.82, 2.83, 2.83, 2.83, 2.83]}, "widening_over_the_clean_boundary_A": 0.09, "grains'_slide_from_the_start_A": 0.0, "largest_change_in_a_distance_under_3.5_A_from_the_start_A": 0.13, "guest's_Bader_charge_e": 0.63}, "notes_on_the_results": {"doubts": ["In r²SCAN and PBEsol and LAK this cell or the clean one lacks the second, refined self-consistent run, so their difference is less sure.", "In the transmission's longer slab r²SCAN leaves a force of 0.14 eV/Å on a relaxed atom."]}}, {"guests_per_nm2": 4.5, "guests'_spacing_along_their_rows_and_between_those_A": [2.7, 8.2], "doubts": ["Some of these results are doubtful; see the notes after them."], "results": {"r²SCAN": {"specific_resistance_fOhm_m2": 0.667, "conductance_per_fOhm_m2": 0.8097, "perfect_crystal's_ballistic_conductance_per_fOhm_m2": 1.76, "percent_of_channels_reflected": 54.0, "program's_estimate_of_the_k_sum's_error_in_the_conductance_percent": 0.7}, "PBEsol": {"specific_resistance_fOhm_m2": 0.673, "conductance_per_fOhm_m2": 0.8031, "perfect_crystal's_ballistic_conductance_per_fOhm_m2": 1.75, "percent_of_channels_reflected": 54.1, "program's_estimate_of_the_k_sum's_error_in_the_conductance_percent": 0.7}, "LAK": {"specific_resistance_fOhm_m2": 0.666, "conductance_per_fOhm_m2": 0.8116, "perfect_crystal's_ballistic_conductance_per_fOhm_m2": 1.77, "percent_of_channels_reflected": 54.1, "program's_estimate_of_the_k_sum's_error_in_the_conductance_percent": 0.8}}, "clean_boundary's_specific_resistance_fOhm_m2": {"r²SCAN": 0.319, "PBEsol": 0.32, "LAK": 0.319}, "added_resistance_fOhm_m2": {"r²SCAN": 0.348, "PBEsol": 0.353, "LAK": 0.348}, "added_as_percent_of_the_clean": {"r²SCAN": 109, "PBEsol": 110, "LAK": 109}, "agreement": "All 3 methods with a value have it raise the resistance, by 109% to 110%.", "in_r²SCAN": {"guest's_neighbours_within_1.25_times_its_shortest_bonds_A": {"Sn": [2.7, 2.7], "Ru": [2.8, 2.8, 2.83, 2.83, 2.83, 2.83, 2.89, 2.89, 2.89, 2.89]}, "widening_over_the_clean_boundary_A": 0.16, "grains'_slide_from_the_start_A": 0.01, "largest_change_in_a_distance_under_3.5_A_from_the_start_A": 0.1, "guest's_Bader_charge_e": 0.45}, "notes_on_the_results": {"doubts": ["In r²SCAN and PBEsol and LAK this cell or the clean one lacks the second, refined self-consistent run, so their difference is less sure.", "In the transmission's longer slab r²SCAN leaves a force of 0.13 eV/Å on a relaxed atom."]}}], "the_boundary": {"about": "In r²SCAN, for the clean boundary in the periodic bicrystal. A bond joins atoms within 3.24 Å. An atom is disturbed if its neighbours lie, as a root mean square, over a tenth of the shortest bond from their places in either grain.", "lattice_constants_A": [2.704, 2.704, 4.262], "energy_J_m2": 0.772, "excess_volume_A3_per_A2": 0.11, "repeat's_area_A2": 22.2, "the_boundary's_plane_is": "a mirror", "disturbed_atoms_per_nm2": 18.0, "net_bonds_missing_per_nm2": 4.5, "shortest_distances_A": {"bicrystal": {"Ru–Ru": 2.51}, "bulk": {"Ru–Ru": 2.64}}}, "structure_at_4.5_guests_per_nm2": {"guest's_place_among_the_atoms_between_counted_from_0": 15, "repeat_in_the_plane_A": [[2.7041, 0.0, 0.0], [-1.3521, 8.2173, 0.0]], "lower_crystal": {"fills_the_heights_below_A": 4.311, "vectors_A": [[-2.7041, 0.0, 0.0], [1.3521, -8.2173, 0.0], [-1.3521, 2.0022, 1.2147]], "atoms_A": [["Ru", -0.676, 5.333, 6.234], ["Ru", 0.676, 4.895, 8.461]]}, "atoms_between_A": [["Ru", 0.676, 7.095, 4.814], ["Ru", 0.676, 3.321, 5.023], ["Ru", 0.676, 0.883, 6.032], ["Ru", -0.676, 5.319, 6.233], ["Ru", 2.028, 2.887, 7.252], ["Ru", 0.676, 7.339, 7.44], ["Ru", 0.676, 4.883, 8.443], ["Ru", 0.676, 1.106, 8.677], ["Ru", -0.676, 6.883, 9.645], ["Ru", 2.028, 3.11, 9.917], ["Ru", 2.028, 0.69, 10.908], ["Ru", 0.676, 5.15, 11.045], ["Ru", 0.677, 2.635, 12.148], ["Ru", -0.676, 7.15, 12.242], ["Ru", 2.029, 0.832, 13.559], ["Sn", -0.675, 4.676, 13.559], ["Ru", -0.675, 7.15, 14.877], ["Ru", 0.677, 2.635, 14.971], ["Ru", 0.677, 5.15, 16.074], ["Ru", 2.029, 0.69, 16.211], ["Ru", 2.029, 3.11, 17.202], ["Ru", -0.675, 6.883, 17.474], ["Ru", 0.677, 1.106, 18.442], ["Ru", 0.677, 4.883, 18.676], ["Ru", 0.677, 7.339, 19.679], ["Ru", 2.029, 2.887, 19.867], ["Ru", -0.675, 5.319, 20.886], ["Ru", 0.677, 0.883, 21.087], ["Ru", 0.677, 3.321, 22.096], ["Ru", 0.677, 7.095, 22.305]], "upper_crystal": {"fills_the_heights_above_A": 22.808, "vectors_A": [[2.7041, 0.0, 0.0], [-1.3521, 8.2173, 0.0], [1.3521, -2.0022, 1.2147]], "atoms_A": [["Ru", 2.029, 2.893, 19.873], ["Ru", 0.677, 3.331, 22.1]]}}, "run_times": ["r²SCAN relaxation between two leads, in our DFT code (54 atoms): 9 s on one H200.", "r²SCAN relaxation of a bicrystal and its third vector, in our DFT code, 2 runs (88 to 132 atoms): 11 to 16 s each on one H100.", "r²SCAN relaxation of a bicrystal and its third vector, in our DFT code, 2 runs (88 to 132 atoms): 27 to 39 s each on 32 vCPUs (AMD EPYC).", "r²SCAN relaxation between two leads, in our DFT code, 3 runs (54 to 162 atoms): 13 to 27 s each on one H100.", "r²SCAN transmission in our DFT code, 2 runs (78 to 234 atoms): 112 to 252 s each on one H100.", "PBEsol transmission in our DFT code, 4 runs (78 to 234 atoms): 48 to 210 s each on one H100.", "LAK transmission in our DFT code, in which at least one calculation stopped for want of memory (234 atoms): 695 s on 32 vCPUs (AMD EPYC).", "LAK transmission in our DFT code, 2 runs (156 to 234 atoms): 204 to 301 s each on one H100.", "r²SCAN transmission in our DFT code, 2 runs (78 to 156 atoms): 558 to 3,502 s each on 32 vCPUs (Intel Xeon).", "LAK transmission in our DFT code, 2 runs (78 atoms): 797 to 1,011 s each on 32 vCPUs (AMD EPYC, AMD EPYC 9755).", "r²SCAN relaxation of a bicrystal and its third vector, in our DFT code, 2 runs (44 atoms): 54 to 91 s each on 16 vCPUs (AMD EPYC, Intel Xeon)."]}